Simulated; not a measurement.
{"formula": "AgPbScF6", "space_group": "P-31c", "property": "orbital make-up of the electronic states", "method": {"name": "r²SCAN, with Löwdin's projections of the states", "program": "our DFT code", "known_error": "In our tests on 61 crystals, our DFT code and VASP agreed within 0.05 eV on a centre and 1 point on a share nine times in ten, but another choice of orbitals often changes a share by 10 to 60% of itself, and typically moves a centre by 0.1 eV, or by 0.3 for an early metal's d and 0.7 for a metal's p."}, "notes": ["Our DFT code projects the states on free atoms' orbitals, made orthogonal by Löwdin's method, and our own script averages over energy, so counts and shares are approximate.", "A shell's centre is the mean energy of the middle 80% of its filled states, over all its element's atoms, and its marks are the means around their 10% and 90% points. Its count includes its share of the bonds, so a formally empty shell has one too.", "What a shell has below the lowest energy that is counted, as in the 2s bands of N, O and F, is left out, so its count can be short.", "Energies are from the valence-band top, and states are counted down to −12 eV, or −17 for Pb 6s. A shell may have gaps between its marks, so its centre is a mean and needn't be a level. Weight in a distant band can pull a mark far out, and the centre too.", "The shares of the highest filled and the lowest empty state are means over any states that are degenerate with them. Those within 0.3 eV can differ, since a flatter band nearby can outweigh that state.", "The d shell of Sc is wide enough to take in part of the neighbours' states, so its weight in the filled states can be too high.", "These states are calculated without spin–orbit coupling, which would split Pb 6p.", "The remaining notes are on the crystal's structure and ground state.", "r²SCAN puts Cu's and Ag's filled d levels too high, so such a compound's gap is typically 1 to 2 eV too narrow, and can close.", "With spin–orbit coupling a gap in r²SCAN is usually too narrow, so it needn't be nearer the real one than the gap without."], "caution": "Some of these results are doubtful; see the notes after them.", "values": {"filled_shells": {"Ag 4d": {"electrons_per_atom": 10.0, "centre_eV": -0.63, "lower_mark_eV": -2.4, "upper_mark_eV": -0.1}, "Pb 6s": {"electrons_per_atom": 1.9, "centre_eV": -5.29, "lower_mark_eV": -7.3, "upper_mark_eV": -1.6}, "Pb 6p": {"electrons_per_atom": 0.6, "centre_eV": -4.52, "lower_mark_eV": -5.0, "upper_mark_eV": -3.3}, "Sc 3d": {"electrons_per_atom": 1.0, "centre_eV": -4.39, "lower_mark_eV": -4.9, "upper_mark_eV": -3.2}, "F 2p": {"electrons_per_atom": 5.6, "centre_eV": -3.76, "lower_mark_eV": -4.8, "upper_mark_eV": -2.5}}, "shares_within_0.3_eV_of_the_valence_band_top_percent": {"Ag 4d": 81, "F 2p": 17, "Pb 6s": 1, "the rest": 1}, "shares_within_0.3_eV_of_the_conduction_band_bottom_percent": {"Pb 6p": 47, "F 2p": 6, "Sc 3d": 2, "the rest": 44}, "shares_of_the_highest_filled_state_percent": {"Ag 4d": 75, "F 2p": 21, "Pb 6s": 3}, "shares_of_the_lowest_empty_state_percent": {"Pb 6p": 48, "F 2p": 5, "Sc 3d": 2, "the rest": 45}}, "structure": {"cell": {"a": 5.876, "c": 9.986}, "sites": [["Ag", "2c", "1/3", "2/3", 0.25], ["Pb", "2b", 0, 0, 0], ["Sc", "2d", "2/3", "1/3", 0.25], ["F", "12i", 0.055, 0.3757, 0.6359]], "relaxed_in": "r²SCAN", "starting_structure": "a calculated one from the Alexandria database"}, "ground_state": {"method": "r²SCAN", "program": "our DFT code", "energy_above_hull_meV_per_atom": 48, "magnetic_order": "none"}, "notes_on_the_results": {"notes": ["The rest of the states lies in shells that aren't named, such as most elements' outer s, or in no orbital, as between the atoms. At the conduction-band bottom it is so large that the named shells are a poor description. Most metals' empty p shells aren't projected on, so their neighbours' counts and shares take in part of that weight."]}, "run_times": {"this_property": ["Our DFT code, r²SCAN single point with density of states (18 atoms, 75 k-points, 726-point k-mesh for the density of states): 23 s on 16 vCPUs (Intel Xeon)."]}}